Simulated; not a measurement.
{"formula": "Rb2CuTaSe4", "space_group": "Fddd", "property": "point defect", "of": {"defect": "W on Ta's site"}, "method": {"name": "HSE06 supercell at one k-point, with the atoms held where r²SCAN+rVV10 left them after a search in PBEsol, and corrected for its size", "program": "VASP 6.6.1, with our DFT code for the band gap and the permittivities, and pydefect 0.10.1 for the correction"}, "notes": ["Charges from +1 to −1 were calculated, in a supercell of 48 atoms whose images lie 11.0 Å apart. There, at one mean-value k-point, away from Γ, VASP relaxed nine defect structures with PBEsol, and then, with r²SCAN+rVV10, the best at each charge that the defect held. A relaxation stops, often at its first step in the second functional, once it is predicted to gain under 4 meV more in the first or 8 meV in the second, and that gain is counted. One that runs out of steps may have up to 50 meV left. The size correction (after Kumagai and Oba) uses a static permittivity of 6.3 to 7.5 by axis.", "Where W has a partly filled d or f shell, its levels are less sure, since its structures and spins come from semilocal functionals, and a hybrid too can misplace such a shell.", "Each charge's spin was chosen at a k-point that splits degenerate levels, and in PBEsol unless another came close there, so a higher one may be the true one. Only the nearest neighbours are listed, so longer bonds may be left out.", "Spin–orbit coupling is left out, though it is strong in the 5d shell of W, so any level or spin that involves that shell is less sure.", "The remaining notes are on the crystal's structure and ground state.", "r²SCAN+rVV10 puts Cu's and Ag's filled d levels too high, so such a compound's gap is typically 0.6 to 1.1 eV too narrow, and can close."], "caution": "Some of these results are doubtful; see the notes after them.", "values": {"host_band_gap_eV": 2.91, "stable_charges": [1, 0, -1], "transition_levels": [{"charges": "+1/0", "above_valence_band_eV": 1.48, "below_conduction_band_eV": 1.43}, {"charges": "0/-1", "above_valence_band_eV": 2.55, "below_conduction_band_eV": 0.35}]}, "structure": {"origin_choice": 2, "cell": {"a": 5.737, "b": 13.816, "c": 24.436}, "sites": [["Rb", "16g", 0.125, 0.125, 0.4457], ["Cu", "8a", 0.125, 0.125, 0.125], ["Ta", "8b", 0.125, 0.125, 0.625], ["Se", "32h", 0.1198, 0.2747, 0.9314]], "relaxed_in": "r²SCAN+rVV10", "starting_structure": "a measured one from the Crystallography Open Database"}, "ground_state": {"method": "r²SCAN+rVV10", "program": "our DFT code", "energy_above_hull_meV_per_atom": 0, "magnetic_order": "none"}, "notes_on_the_results": {"notes": ["VASP then ran HSE06 on three of the defect's structures and on the perfect cell, with the atoms held. Those are the states that were stable in r²SCAN or might become so, with any other spin that lay lowest in PBEsol but that neither of the two could hold, and the hybrid hasn't tested any other charge. The valence-band top is the perfect cell's highest level, moved by r²SCAN's step from its k-point to the true top, and the gap of 2.9 eV is HSE06's by our DFT code. These values leave out spin–orbit coupling, which narrows the ground state's gap by 0.04 eV.", "As the Fermi level rises through the gap, the defect's charge goes from +1 to 0, then −1. (+1/0) lies 1.48 eV above the valence-band top and 1.43 eV below the conduction-band bottom. (0/−1) lies 2.55 eV above the valence-band top and 0.35 eV below the conduction-band bottom.", "Counting from the valence-band top, the study from r²SCAN+rVV10's energies, in the same gap, has (+1/0) at 1.51 eV; (0/−1) at 2.52 eV.", "At a charge of +1, it has 4 Se at 2.34 Å and 2 Cu at 2.82 Å, where Ta had 4 Se at 2.41 Å and 2 Cu at 2.87 Å. At a charge of 0, with one unpaired electron and 88% of the atoms' spin on one W, it has 4 Se at 2.38 Å and 2 Cu at 2.83 Å, where Ta had 4 Se at 2.41 Å and 2 Cu at 2.87 Å. At a charge of −1, with two unpaired electrons and 86% of the atoms' spin on one W, it has 4 Se at 2.43 Å and 2 Cu at 2.88 Å, where Ta had 4 Se at 2.41 Å and 2 Cu at 2.87 Å.", "HSE06 often makes so wide a gap too narrow, by a few tenths of an eV or, in the widest, by over 2 eV, so levels may lie further from one edge or both than is given, and one just inside the true gap may be missed."], "on_the_method": {"known_error": "Twenty donors' levels were 0.13 eV from measured ones on average, but the eight deeper than 0.1 eV were 0.3 off and the worst 1.2."}}, "run_times": {"this_property": ["Our DFT code, r²SCAN single point, 2 runs (16 atoms): 17 s (20 k-points) and 29 s (80 k-points) on 4 vCPUs (AMD EPYC).", "Our DFT code, r²SCAN single point with band energies, 2 runs (16 atoms, 20 k-points): 12 s (bands at 27 k-points) and 17 s (bands at 64 k-points) on 16 vCPUs (AMD EPYC).", "Our DFT code, HSE06 single point with band energies (16 atoms, 24 k-points, bands at 4 k-points): 3.4 min on 16 vCPUs (Intel Xeon).", "Our DFT code, r²SCAN single point with band energies (16 atoms, 75 k-points, bands at 4 k-points): 32 s on 4 vCPUs (Intel Xeon).", "Our DFT code, r²SCAN DFPT Γ-point phonons, permittivity and Born charges with their ground state (16 atoms, 40 k-points, further k-points of its own for the field's response): 76 s on 16 vCPUs (Intel Xeon).", "pydefect, finite-size charge corrections, 11 runs: 1 to 3 s each on 4 vCPUs (AMD EPYC), summing to 26 s.", "Its runs, timed or not, include those on the perfect crystal, and the semilocal search for the defect's structures."]}}